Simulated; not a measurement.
{"formula": "Ba3Hf2O7", "space_group": "I4/mmm", "property": "point defect", "of": {"defect": "O vacancy", "site": ["O", "2b", 0, 0, 0.5]}, "method": {"name": "HSE06 supercell at one k-point, with the atoms held where r²SCAN left them after a search in PBEsol, and corrected for its size", "program": "VASP 6.6.1, with our DFT code for the band gap and the permittivities, and pydefect 0.10.1 for the correction", "known_error": "Seven anion vacancies' levels were 0.5 eV from measured ones on average."}, "notes": ["The remaining notes are on the crystal's structure and ground state.", "The gap in r²SCAN is typically 20 to 30% too narrow, by our tests."], "caution": "Some of these results are doubtful; see the notes after them.", "structure": {"cell": {"a": 4.174, "c": 21.815}, "sites": [["Ba", "2a", 0, 0, 0], ["Ba", "4e", 0, 0, 0.1861], ["Hf", "4e", 0, 0, 0.4032], ["O", "2b", 0, 0, 0.5], ["O", "4e", 0, 0, 0.3078], ["O", "8g", 0, 0.5, 0.0958]], "relaxed_in": "r²SCAN", "starting_structure": "a calculated one from the Materials Project"}, "values": {"host_band_gap_eV": 5.19, "stable_charges": [2, 1, 0], "further_charges_may_be_stable": true, "transition_levels": [{"charges": "+2/+1", "above_valence_band_eV": 3.33, "below_conduction_band_eV": 1.86}, {"charges": "+1/0", "above_valence_band_eV": 4.32, "below_conduction_band_eV": 0.86}]}, "ground_state": {"method": "r²SCAN", "program": "our DFT code", "energy_above_hull_meV_per_atom": 0, "magnetic_order": "none"}, "notes_on_the_results": {"notes": ["Charges from +2 to 0 were calculated, in a supercell of 108 atoms whose images lie 12.5 Å apart. There, at one mean-value k-point, away from Γ, VASP relaxed eight defect structures with PBEsol, and then, with r²SCAN, the best at each charge that the defect held. A relaxation stops, often at its first step in the second functional, once it is predicted to gain under 4 meV more in the first or 8 meV in the second, and that gain is counted. One that runs out of steps may have up to 50 meV left. The size correction (after Kumagai and Oba) uses a static permittivity of 22 to 34 by axis. Of three sites it is on the one that is lowest at a charge of +2, by 0.14 and 0.48 eV in PBEsol. Its other charges were started only there, and on another site its levels may differ.", "VASP then ran HSE06 on three of the defect's structures and on the perfect cell, with the atoms held. Those are the states that were stable in r²SCAN or might become so, and the hybrid hasn't tested any other charge. The valence-band top is the perfect cell's highest level, moved by r²SCAN's step from its k-point to the true top, and the gap of 5.2 eV is HSE06's by our DFT code. These values leave out spin–orbit coupling, which narrows the ground state's gap by 0.04 eV.", "As the Fermi level rises through the gap, the defect's charge goes from +2 to +1, then 0. (+2/+1) lies 3.33 eV above the valence-band top and 1.86 eV below the conduction-band bottom. (+1/0) lies 4.32 eV above the valence-band top and 0.86 eV below the conduction-band bottom. No negative state was found to be stable in the gap.", "Counting from the valence-band top, the study from r²SCAN's energies, in the same gap, has (+2/+1) at 3.31 eV; (+1/0) at 4.34 eV.", "At a charge of +2, its 2 nearest Hf (at first 2.11 Å away) move about 0.2 Å outwards. At a charge of +1, with one unpaired electron and 45% of the atoms' spin on two Hf, its 2 nearest Hf (at first 2.11 Å away) move about 0.15 Å outwards. At a charge of 0, its 2 nearest Hf (at first 2.11 Å away) move about 0.05 Å outwards.", "No run was made at a negative charge, since the search stops where PBEsol shows no level of the defect's own for more electrons, so such a state isn't ruled out.", "HSE06 often makes so wide a gap too narrow, by a few tenths of an eV or, in the widest, by over 2 eV, so levels may lie further from one edge or both than is given, and one just inside the true gap may be missed."]}, "run_times": {"this_property": ["Our DFT code, r²SCAN single point (12 atoms, 64 k-points): 14 s on 4 vCPUs (AMD EPYC 7R43).", "Our DFT code, HSE06 single point with band energies (12 atoms, 25 k-points, bands at 5 k-points): 24 s on 16 vCPUs (AMD EPYC).", "Our DFT code, r²SCAN single point with band energies (12 atoms, 147 k-points, bands at 4 k-points): 14 s on 4 vCPUs (Intel Xeon Platinum 8488C).", "Our DFT code, r²SCAN DFPT Γ-point phonons, permittivity and Born charges with their ground state (12 atoms, 64 k-points, further k-points of its own for the field's response): 27 s on 16 vCPUs (Intel Xeon).", "pydefect, finite-size charge corrections, 9 runs: 2 to 4 s each on 4 vCPUs (Intel Xeon), summing to 24 s.", "Its runs, timed or not, include those on the perfect crystal, and the semilocal search for the defect's structures."]}}